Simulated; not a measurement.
{"formula": "V2FePt9", "space_group": "P4/mmm", "property": "electric field gradients and quadrupole couplings", "method": {"name": "r²SCAN", "program": "dft", "known_error": "These runs use the DFT code's usual PAW data, as the ground state did."}, "notes": ["The gradients are for atoms at rest. Vzz is the tensor's principal value of largest size. A coupling is the size of eQVzz/h, for the isotope's tabulated quadrupole moment Q (Stone, IAEA, INDC(NDS)-0833, 2021). A site's number counts its element's sites in the structure's order.", "Spin–orbit coupling is left out, which can move the gradients at and beside Pt. In our tests it moved some heavy elements' by next to nothing, and Bi's in Bi₂Se₃ by over half.", "The gradients are those of the magnetic state, whose order, uneven filling of the orbitals or slight distortion can give a site a gradient or an asymmetry that the structure's symmetry forbids. Where it makes a site's atoms differ, the largest is given. An NQR line leaves out the hyperfine field of that order, which would split it.", "The remaining notes are on the crystal's structure and ground state.", "r²SCAN can give a metal moments that are too large, or that the real one lacks, and can choose the wrong order."], "caution": "Some of these results are doubtful; see the notes after them.", "structure": {"cell": {"a": 3.885, "c": 11.734}, "sites": [["V", "2g", 0, 0, 0.3297], ["Fe", "1a", 0, 0, 0], ["Pt", "1c", 0.5, 0.5, 0], ["Pt", "2e", 0, 0.5, 0.5], ["Pt", "2h", 0.5, 0.5, 0.3341], ["Pt", "4i", 0, 0.5, 0.1678]], "relaxed_in": "r²SCAN", "starting_structure": "a calculated one from the Alexandria database"}, "values": {"sites": {"V": {"Vzz_1e21_V_per_m2": -2.63, "asymmetry": 0.0, "isotope": "51V", "quadrupole_coupling_size_MHz": 3.31, "highest_NQR_line_MHz": 0.709}, "Fe": {"Vzz_1e21_V_per_m2": 3.22, "asymmetry": 0.0}, "Pt1": {"Vzz_1e21_V_per_m2": -3.2, "asymmetry": 0.0, "Vzz_axis": "along c"}, "Pt2": {"Vzz_1e21_V_per_m2": -5.05, "asymmetry": 0.06, "Vzz_axis": "at right angles to c"}, "Pt3": {"Vzz_1e21_V_per_m2": -6.47, "asymmetry": 0.0, "Vzz_axis": "along c"}, "Pt4": {"Vzz_1e21_V_per_m2": -6.01, "asymmetry": 0.03, "Vzz_axis": "at right angles to c"}}}, "ground_state": {"method": "r²SCAN", "program": "dft", "energy_above_hull_meV_per_atom": 0, "magnetic_order": "antiferromagnetic", "kind_of_order_is_decided_in_this_method": false}, "notes_on_the_results": {"notes": ["At Pt1, a coarser mesh of k-points changes the gradient by 6%.", "At Pt3, a coarser mesh of k-points changes the gradient by 6%.", "By Löwdin's projections in the DFT code, Pt2's d orbitals hold 8.96 electrons, and dxy + dx²−y² − (dxz + dyz)/2 − dz² is +0.04, with z along the axis of Vzz; Pt3's d orbitals hold 8.95 electrons, and dxy + dx²−y² − (dxz + dyz)/2 − dz² is +0.02, with z along the axis of Vzz; Pt4's d orbitals hold 8.98 electrons, and dxy + dx²−y² − (dxz + dyz)/2 − dz² is +0.04, with z along the axis of Vzz. These counts move charge from anions to cations, so they compare only between sites with like neighbours, and to about 0.03 electron. A positive imbalance makes Vzz more positive, but uneven p orbitals, which aren't counted, often outweigh it.", "The gradient at Pt1, Pt2, Pt3 and Pt4 is what is left of large parts that cancel.", "At V and Fe, a coarser mesh of k-points may change the gradient by up to a quarter, or by 0.04 × 10²¹ V/m² where it is small.", "We haven't compared a gradient at Pt1, Pt2, Pt3 and Pt4 with measurement, so the known error doesn't cover it.", "The remaining notes are on the crystal's structure and ground state.", "The magnetic order is undecided, since the lowest states are too close to rank with confidence."]}, "run_times": {"this_property": ["r²SCAN single point with electric field gradients (24 atoms, 512 k-points, spin-polarised): 2.3 min on 16 vCPUs (Intel Xeon).", "r²SCAN single point with electric field gradients on a coarser k-mesh as a check (24 atoms, 324 k-points, spin-polarised): 86 s on 16 vCPUs (Intel Xeon).", "r²SCAN single point (24 atoms, 324 k-points, spin-polarised): 71 s on 16 vCPUs (AMD EPYC).", "Together these used 78 vCPU-minutes."]}}